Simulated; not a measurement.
{"step": "Al(CH3)2F* → Al(CH3)F* + CH3*", "face": "Al₃Ta(110)", "about": "Part of a network of reactions for the thermal atomic layer deposition of Al3Ta on itself. The slab was cut from the crystal at rev-vdW-DF2's lattice (a = 3.846, c = 8.550 Å), and is 8.1 Å thick, with its lowest 57% of atoms held and Al outermost. In rev-vdW-DF2 it had the lowest surface energy of 23 endings of 9 low-index faces that aren't polar, each in its smallest cell, at chemical potentials midway between those of the film's equilibria with its two neighbouring solids. In rev-vdW-DF2's tests of this slab with Cl, CO and an adatom, a finer k-mesh than the energies' moved an energy of adsorption by up to 0.01 eV (0.7%), a wider cell (where the site was the same) by 0.01 eV (0.6%), and more held layers by 0.04 eV (2.3%), where the percentages are of those energies' mean size.", "method": "Plane-wave PAW DFT in our DFT code. rev-vdW-DF2 made the structures and vibrations, from starts that learned potentials proposed, and r²SCAN+rVV10, optB88-vdW and RPBE are single points on those structures. optB88-vdW is close kin to rev-vdW-DF2, so their agreement shows little, and RPBE has no dispersion, so it binds large fragments too weakly. A star marks what is adsorbed. Each fragment is alone in its cell on a clean face, where a film that grows is crowded and rough. Energies are electronic, with no zero-point energy unless they say so. The slab is Al66Ta18, with its lowest 48 atoms held, in a cell of 1.40 nm² by 25 Å, with a dipole correction. Its k-mesh is 2×2 shifted for structures and 3×3 for energies, which are extrapolated from a Gaussian smearing of 0.2 eV. Each energy had a search for lower electronic states. rev-vdW-DF2's also tested for a magnet, and the other methods have spin only where it found one. Wavenumbers are with the slab held still, so by the reduced mass the stretch of a bond to one of its atoms is too low, by up to about half where that atom is much the lighter. Reactants and products are each at their lowest found, and apart, from runs that aren't among those timed here. Free molecules and solids were relaxed in rev-vdW-DF2 too, in cells and meshes of their own, and each method has one cutoff for them and the slab. Atoms count as bonded within 1.22 times the sum of their covalent radii plus 0.1 Å, and hollows of different stacking aren't told apart.", "search": "The learned potential PET-MAD began 18 scans and 40 guesses with the bonds half made, and refined the lowest, which it also tried at 24 other places. Another learned potential climbed from 32 copies of the lowest tops. DFT tried 3 of the lowest paths, and a lower one may exist. Moves between sites and conformers are taken to be faster than the step. One calculator jumped between all these structures, which is the likely cause of any warning on its trajectory's energy.", "known_errors": ["Against 15 barriers of small molecules on Ru, Rh, Ir and NiAl, derived from measurements (three are those of functionals that match molecular beams, one of them RPBE), the mean absolute error was 0.41 eV (46% of the mean size) in rev-vdW-DF2, 0.50 (55%) in r²SCAN+rVV10, 0.35 (39%) in optB88-vdW and 0.16 (18%) in RPBE. On average rev-vdW-DF2 put the 7 from the gas 0.56 eV (77%) too low, the 5 splittings on the surface 0.29 eV (31%) too low and the 3 recombinations 0.28 eV (22%) too high. In rev-vdW-DF2, 29 differences between them of over 0.2 eV (0.87 on average) were 58% off, and 86% had the right sign. So rev-vdW-DF2 missed our pass mark (0.2 eV and 25%, with differences under 50% off and 85% right in sign). RPBE met it. Trends between faces are barely tested. No measured case had a halogen, a precursor or a large ligand, or was on Mo or a silicide.", "In all 26 whole reactions that were checked against tabulated enthalpies (of metal halides, carbonyls and RuO₄), all four methods put the way from the gaseous precursor to the film too far uphill, by a mean 1.6 to 1.9 eV a molecule (47% to 57% of the mean size). Their spread doesn't show this error, and how it's shared among the steps is unknown.", "A random 162 steps were searched again on PET-MAD alone, about three times as hard and from another seed. In rev-vdW-DF2 its top was over 0.1 eV lower (about 14% of a typical barrier) in 24, and that much higher in 11. Only 10 of the lower ones were converged saddles that lead to the products, and those were at most 0.5 eV lower.", "As a test of the program alone, VASP made r²SCAN+rVV10 single points on the same structures for 1099 steps of smaller fragments without spin. Its barriers differed from our DFT code's by a mean 0.004 eV (0.6% of their mean size), and by at most 0.03."], "outcome": "The top is a saddle that was converged on DFT's forces, with a negative curvature along its mode. DFT relaxations from its two sides gave the structures before and after it. Those could stop at 0.05 eV/Å, so either may be a shelf and no true minimum.", "top_above_the_reactants_eV": {"rev-vdW-DF2": 0.47, "r²SCAN+rVV10": 0.52, "optB88-vdW": 0.49, "RPBE": 0.44, "range": "0.08 eV, 17% of their mean size (0.05 eV without RPBE)"}, "top_above_the_free_molecule_eV": {"rev-vdW-DF2": -1.08, "r²SCAN+rVV10": -1.31, "optB88-vdW": -1.05, "RPBE": -0.32, "range": "0.99 eV, 105% of their mean size (0.26 eV without RPBE)", "signs": "agree"}, "reaction_energy_eV": {"rev-vdW-DF2": 0.26, "r²SCAN+rVV10": 0.4, "optB88-vdW": 0.25, "RPBE": 0.12, "range": "0.28 eV, 109% of their mean size (0.15 eV without RPBE)", "signs": "agree"}, "rates": {"about": "By transition-state theory, at kT/h over the highest in free energy of the top and the two sides, with no tunnelling, diffusion or count of equivalent paths. Where two fragments meet, a constant is per site, and is to be multiplied by both coverages. The adsorbate's atoms vibrate harmonically on a rigid slab, with imaginary modes and those under 50 cm⁻¹ raised to that, which understates the entropy of what is loosely bound.", "°C": [200, 300, 400], "forward": {"rev-vdW-DF2_zero_point_change_to_the_top_eV": -0.05, "rev-vdW-DF2_prefactor_over_the_top_at_300_°C_per_s": "1.2e+13", "log10_rate_constant_per_s": {"rev-vdW-DF2": [8.5, 9.3, 9.9], "r²SCAN+rVV10": [8.0, 8.9, 9.6], "optB88-vdW": [8.3, 9.1, 9.8], "RPBE": [8.8, 9.6, 10.1], "range": [0.8, 0.7, 0.5], "range_without_RPBE": [0.5, 0.4, 0.3]}}, "backward": {"rev-vdW-DF2_zero_point_change_to_the_top_eV": -0.02, "rev-vdW-DF2_prefactor_over_the_top_at_300_°C_per_s": "3.8e+11", "log10_rate_constant_per_s": {"rev-vdW-DF2": [9.6, 9.9, 10.2], "r²SCAN+rVV10": [10.6, 10.7, 10.9], "optB88-vdW": [9.2, 9.6, 9.9], "RPBE": [8.3, 8.9, 9.3], "range": [2.3, 1.8, 1.6], "range_without_RPBE": [1.4, 1.1, 1.0]}}, "from_the_gas": {"about": "Of an ideal gas that is trapped at every collision, and then either leaves or takes this step, on 15 sites a nm².", "collisions_per_site_and_s_at_10_Pa": [9300.0, 8400.0, 7800.0], "log10_chance_per_collision": {"rev-vdW-DF2": [0.0, 0.0, 0.0], "r²SCAN+rVV10": [0.0, 0.0, 0.0], "optB88-vdW": [0.0, 0.0, 0.0], "RPBE": [-2.1, -2.6, -2.9], "range": [2.1, 2.6, 2.9], "range_without_RPBE": [0.0, 0.0, 0.0]}}}, "in_rev-vdW-DF2": {"apart": {"Al(CH3)2F*": "Al to 2 Al and 1 Ta; C to 1 Al; F to 1 Al", "Al(CH3)F*": "Al to 4 Al and 1 Ta; F to 1 Al", "CH3*": "C to 1 Al"}, "along_the_path": {"before": {"eV_against_the_top_on_the_structures_mesh": -0.45, "parting_Al1–C6_Å": 2.23, "bonded": "Al to 2 Al and 1 Ta; C to 1 Al; F to 1 Al"}, "top": {"eV_against_the_top_on_the_structures_mesh": 0.0, "parting_Al1–C6_Å": 3.52, "bonded": "Al to 4 Al and 1 Ta; C to 2 Al; F to 1 Al"}, "after": {"eV_against_the_top_on_the_structures_mesh": -0.27, "parting_Al1–C6_Å": 4.67, "bonded": "Al to 4 Al and 1 Ta; C to 1 Al; F to 1 Al"}}, "at_the_top": {"bonds_to_the_slab_Å": {"Al1–Ta(s)": [2.67], "Al1–Al(s)": [2.8, 2.94, 3.03, 3.14], "C6–Al(s)": [2.2, 2.25], "F10–Al(s)": [1.9]}, "own_bonds_Å": {"Al1–C2": 1.96, "Al1–F10": 1.87}, "bader_charge_e": -1.14, "bader_charges_e": {"Al1": 1.38, "C2": -0.72, "C6": -0.86, "F10": -0.97}, "work_function_eV": {"clean": 4.01, "with_it": 3.92}, "d_band_centre_of_the_bonded_atoms_when_clean_eV": 0.47, "largest_move_of_a_slab_atom_Å": 0.14, "wavenumbers_cm-1": "35 61 98 100 111 127 159 179 216 222 327 343 417 437 608 612 629 659 1173 1178 1364 1371 1393 1396 2852 2885 2922 2996 3004 3005", "structure_Å": "Al1 0.00 0.00 1.45; C2 0.52 0.64 3.23; H3 1.36 1.36 3.19; H4 0.82 -0.19 3.89; H5 -0.32 1.16 3.72; C6 2.97 -1.83 1.85; H7 2.11 -2.37 2.29; H8 3.81 -2.43 2.28; H9 3.02 -0.82 2.28; F10 -1.05 -1.49 1.88; Ta(s) 0.23 0.06 -1.21; Al(s) 1.68 -2.07 0.03; Al(s) -1.17 2.27 -0.01; Al(s) -1.23 -2.12 0.10; Al(s) 1.60 2.26 -0.03; Al(s) 4.26 -2.04 0.08"}}, "notes": ["No barrier was sought between the gas and its adsorbed state."], "doubts": ["Some of these results are doubtful; see the notes after them."], "notes_on_the_results": {"doubts": ["On a rigid slab the saddle has no imaginary mode, so its lowest one is left out of the rates."]}, "run_times": ["a search for a fragment's poses with the learned potential PET-MAD (94 atoms): 645 s on 16 vCPUs (Intel Xeon).", "a search for a step's saddles with the learned potential PET-MAD (94 atoms): 1,948 s on 16 vCPUs (Intel Xeon).", "rev-vdW-DF2 search for a saddle and its ends in our DFT code, with the learned potential PET-MAD choosing the steps, 2 runs (94 atoms): 576 to 952 s each on 16 vCPUs (AMD EPYC, Intel Xeon).", "rev-vdW-DF2 relaxation of a slab in our DFT code (84 atoms): 35 s on 16 vCPUs (AMD EPYC).", "rev-vdW-DF2 single point on a slab in our DFT code, with a search for lower electronic states, 3 runs (84 to 94 atoms): 18 to 540 s each on 16 vCPUs (AMD EPYC, Intel Xeon).", "r²SCAN+rVV10 single point on a slab in our DFT code, with a search for lower electronic states, 2 runs (84 to 94 atoms): 126 to 159 s each on 16 vCPUs (AMD EPYC).", "optB88-vdW single point on a slab in our DFT code, with a search for lower electronic states, 2 runs (84 to 94 atoms): 29 to 61 s each on 16 vCPUs (AMD EPYC).", "RPBE single point on a slab in our DFT code, with a search for lower electronic states, 2 runs (84 to 94 atoms): 28 to 109 s each on 16 vCPUs (AMD EPYC, Intel Xeon).", "searches for saddles and their ends with a learned potential, and not DFT (94 atoms): 34 s on one shared H100.", "rev-vdW-DF2 force constants of an adsorbate by finite differences in our DFT code, 2 runs (94 atoms): 467 to 804 s each on 16 vCPUs (AMD EPYC)."]}